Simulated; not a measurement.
{"formula": "Zn3WN4", "space_group": "I-42m", "property": "Seebeck coefficient against doping and temperature", "of": {"carriers": "electrons"}, "method": {"name": "Boltzmann equation at a constant relaxation time, on r²SCAN's bands with spin–orbit coupling", "program": "The DFT code and BoltzTraP2 26.3.1", "known_error": "In our only tests with gaps over 1 eV in r²SCAN, on three oxides and TiCoSb, whose gaps reach 2.2 eV, it fell short of all 14 measured coefficients, typically by a third."}, "notes": ["BoltzTraP2 interpolated the bands from 214 k-points that symmetry leaves distinct, and misses further points near the edges by about 1 meV.", "Each mass is that of one parabolic band with as many electrons and the same conductivity or Seebeck coefficient.", "The values without an axis are for grains of all orientations side by side.", "While one sign of carrier conducts, the coefficient depends on how the relaxation time changes with energy, and not on its length. The second set of values has scattering in proportion to the density of states, which in doped crystals missed measurements by more, nearly always falling short, and sometimes had the wrong sign.", "The highest power factor is sought among the dopings of 10¹⁷ to 10²¹ per cm³ that give the coefficient the carriers' own sign, and leave the Fermi level within 0.5 eV of the gap.", "Doping only moves the Fermi level in the static crystal's bands, which is crude at 10²¹ per cm³. Phonon drag and polarons are left out, and whether the crystal can be so doped or so heated isn't calculated.", "The remaining notes are on the crystal's structure and ground state.", "The gap in r²SCAN is typically 20 to 30% too narrow, by our tests."], "caution": "The crystal's structure or ground state is in some doubt; see the notes after the results.", "structure": {"cell": {"a": 4.615, "c": 9.114}, "sites": [["Zn", "2a", 0, 0, 0], ["Zn", "4d", 0, 0.5, 0.25], ["W", "2b", 0, 0, 0.5], ["N", "8i", 0.2341, 0.2341, 0.3813]], "relaxed_in": "r²SCAN", "starting_structure": "a calculated one from the Alexandria database"}, "values": {"net_doping_per_cm3": [1e+18, 1e+19, 1e+20, 1e+21], "seebeck_coefficient_microvolt_per_K": {"300 K": [-553, -357, -177, -52], "600 K": [-654, -456, -264, -96], "900 K": [-706, -508, -312, -131]}, "seebeck_coefficient_with_scattering_by_density_of_states_microvolt_per_K": {"300 K": [-490, -293, -114, -39], "600 K": [-591, -393, -206, -69], "900 K": [-650, -452, -259, -92]}, "seebeck_coefficient_by_axis_microvolt_per_K": {"a": {"300 K": [-551, -354, -173, -50], "600 K": [-650, -452, -259, -93], "900 K": [-702, -503, -308, -127]}, "c": {"300 K": [-615, -420, -238, -70], "600 K": [-712, -513, -315, -124], "900 K": [-756, -557, -359, -165]}}, "conductivity_over_relaxation_time_1e18_per_ohm_m_s": {"300 K": [0.033, 0.33, 3.3, 29], "600 K": [0.031, 0.31, 3.1, 28], "900 K": [0.029, 0.29, 2.9, 27]}, "conductivity_over_relaxation_time_by_axis_1e18_per_ohm_m_s": {"a": {"300 K": [0.048, 0.48, 4.7, 39], "600 K": [0.043, 0.43, 4.3, 37], "900 K": [0.04, 0.4, 3.9, 35]}, "c": {"300 K": [0.0042, 0.043, 0.51, 8.9], "600 K": [0.0066, 0.066, 0.7, 9.2], "900 K": [0.0079, 0.079, 0.81, 9.4]}}, "fermi_level_above_the_conduction_band_bottom_eV": {"300 K": [-0.1, -0.04, 0.04, 0.19], "600 K": [-0.26, -0.14, -0.01, 0.19], "900 K": [-0.44, -0.27, -0.08, 0.17]}, "conductivity_mass_in_electron_masses": {"300 K": [0.85, 0.85, 0.86, 0.98], "600 K": [0.9, 0.91, 0.92, 1.0], "900 K": [0.96, 0.97, 0.97, 1.1]}, "seebeck_mass_in_electron_masses": {"300 K": [1.6, 1.6, 1.7, 1.8], "600 K": [1.7, 1.7, 1.8, 1.7], "900 K": [1.7, 1.7, 1.7, 1.7]}, "highest_power_factor_over_relaxation_time_1e10_W_per_m_K2_s": {"300 K": 12, "600 K": 30, "900 K": 47}, "doping_at_that_power_factor_per_cm3": {"300 K": 3e+20, "600 K": 5e+20, "900 K": 7e+20}, "seebeck_coefficient_at_that_power_factor_microvolt_per_K": {"300 K": -113, "600 K": -147, "900 K": -156}, "gap_of_these_bands_eV": 2.46}, "ground_state": {"method": "r²SCAN", "program": "dft", "energy_above_hull_meV_per_atom": 11, "magnetic_order": "none"}, "notes_on_the_results": {"notes": ["The bands have a gap of 2.46 eV, against a gap of 2.48 eV without spin–orbit coupling.", "Within 0.3 eV of their bottom, the conduction bands have minima at the zone-boundary point k = (0, 0, 1) (one valley), at the zone-boundary point k = (0, 0, 1) (one valley, 0.06 eV higher) and at Γ (one valley, in one spin–orbit branch, 0.09 eV higher). Here k is in the reciprocal axes of the conventional cell. Valleys with a barrier of under 15 meV between them count as one. Where the coupling parts the spins, a valley that is named for a point may lie beside it.", "The remaining notes are on the crystal's structure and ground state.", "The crystal lies 11 meV per atom above another structure of this formula, one from the Materials Project in space group Pmn2_1."]}, "run_times": {"this_property": ["r²SCAN+SOC single point with band energies, 3 runs (8 atoms, 5×5×5 k-mesh): from 7 s (bands at 45 k-points) to 14 s (bands at 157 k-points) on 16 vCPUs (AMD EPYC), summing to 29 s.", "BoltzTraP2, band interpolation and Boltzmann transport (8 atoms, 14 bands, 214 irreducible k-points): 11 s on 4 vCPUs (AMD EPYC).", "BoltzTraP2, band interpolation and search for valleys (8 atoms, 14 bands, 214 irreducible k-points): 4 s on 4 vCPUs (AMD EPYC).", "Together these used 8.7 vCPU-minutes."]}}